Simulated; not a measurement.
{"formula": "Fe3Ni3Rh2", "space_group": "Pmmm", "property": "optical response and colour of a metal", "method": {"name": "r²SCAN", "program": "dft", "known_error": "In our tests on 21 metals, its reflectance near 633 nm missed the measured one by 4 percentage points in the median, but by 19 to 28 in copper, TiN and AuAl₂, and in an earlier test by 38 in VN."}, "notes": ["The spectrum is that of independent particles, without local fields or spin–orbit coupling. The free electrons' damping isn't calculated, but taken as 0.1 eV. The transitions between bands are smeared by 0.1 eV, and their lifetimes, which would smooth peaks and dips, are left out.", "A reflectance is a flat surface's at normal incidence, and the colour is that of its mirror reflection in daylight. They and ε are means over polarisations. The film is free-standing and has that mean ε, and the sunlight is AM1.5G. The sphere is far smaller than the wavelength, and a value for a range is a mean over photon energy.", "These are the figures of the magnetic order that is given, and can change much with that order. The plasma energy and colour can be far off if the moments are false.", "The lowest plasmon is taken as the first energy at which ε₁ rises through zero with an ε₂ under 2, or under 5 if that zero is sharp.", "The remaining notes are on the crystal's structure and ground state.", "r²SCAN puts the magnetic metals Cr, Fe and Co too low in energy beside many of their compounds, so one that has been made can seem unstable, most of all where that element is among its competing phases.", "r²SCAN can give a metal moments that are too large, or that the real one lacks, and can choose the wrong order."], "caution": "The crystal's structure or ground state is in some doubt; see the notes after the results.", "structure": {"cell": {"a": 3.66, "b": 3.723, "c": 7.112}, "sites": [["Fe", "1a", 0, 0, 0], ["Fe", "1c", 0, 0, 0.5], ["Fe", "1f", 0.5, 0.5, 0], ["Ni", "1h", 0.5, 0.5, 0.5], ["Ni", "2r", 0, 0.5, 0.2557], ["Rh", "2s", 0.5, 0, 0.2519]], "relaxed_in": "r²SCAN", "starting_structure": "a calculated one from the Alexandria database"}, "values": {"unscreened_plasma_energy_of_free_electrons_eV": 5.69, "least_unscreened_plasma_energy_over_polarisations_eV": 5.56, "polarisation_of_plasmon_and_onset": "none, as they are those of the mean ε", "lowest_plasmon_eV": null, "interband_onset_eV": null, "reflectance_percent": {"450 nm": 62, "550 nm": 65, "633 nm": 64, "650 nm": 63}, "permittivity_at_633_nm": {"ε1": -4.5, "ε2": 33}, "interband_ε2": {"0.5 eV": 43, "0.75 eV": 33, "1 eV": 35, "1.25 eV": 32, "1.5 eV": 34, "2 eV": 32, "3 eV": 17, "5 eV": 5.7}, "plasmonic_quality_−ε1/ε2_at_633_nm": 0.14, "colour_CIELAB": {"L*": 84, "a*": -1, "b*": 2, "C*": 2}, "sunlight_absorbed_by_an_opaque_piece_percent": 34, "daylight_through_a_10_nm_film_percent": 14, "width_of_hyperbolic_range_eV": 0.0, "absorption_of_a_small_sphere_in_water_um2_per_um3": {"400 to 700 nm": 11, "700 to 1350 nm": 4.1}, "mean_interband_ε2_from_800_to_2500_nm": 34}, "ground_state": {"method": "r²SCAN", "program": "dft", "energy_above_hull_meV_per_atom": 77, "magnetic_order": "ferromagnetic"}, "notes_on_the_results": {"notes": ["The free electrons' plasma energy is 5.69 eV (5.7 along a, 5.8 along b and 5.6 along c). The mean ε₁ first rises through zero at 1.43 eV, but with an ε₂ of 34 that is too damped to count as a plasmon. The mean ε has no plasmon up to 24 eV.", "The mean ε₂ of the transitions between bands is already over 1 at 0.3 eV, the lowest energy that is looked at, so no onset is given.", "The absorption of a small sphere of it in water has no strong, clear peak between 0.5 and 5 eV, but rises to 92 μm² per μm³ by 5 eV. The sphere's plasmon needs ε₁ near −3.5 and a small ε₂.", "From 1.12 eV to 1.65 eV, ε₁ is negative for one polarisation and positive for another. But to count as hyperbolic it has to be larger in size than ε₂ in both, and no such range is 0.05 eV wide. Within that stretch it comes nearest at 1.41 eV, where ε is −3.4 + 33i along a, 3.1 + 30i along b and −0.14 + 40i along c.", "The remaining notes are on the crystal's structure and ground state.", "The ground state leaves out spin–orbit coupling, which is strong on Rh, and can change or remove the moments, and with them the order and any gap."]}, "run_times": {"this_property": ["r²SCAN single point with independent-particle optics (8 atoms, 900 k-points, 450-point k-mesh for the optics, 148 bands, k·p interpolation between the k-points, spin-polarised): 2.3 min on 16 vCPUs (AMD EPYC)."]}}